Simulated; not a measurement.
{"formula": "BaHfS3", "space_group": "Pnma", "property": "Seebeck coefficient against doping and temperature", "of": {"carriers": "holes"}, "method": {"name": "Boltzmann equation at a constant relaxation time, on HSE06's bands with spin–orbit coupling, as our own script fitted them to its levels and r²SCAN's", "program": "The DFT code and BoltzTraP2 26.3.1", "known_error": "In our only tests with gaps over 1 eV in r²SCAN, on three oxides and TiCoSb, whose gaps reach 2.2 eV, it fell short of all 14 measured coefficients, typically by a third. Our checks add no k-points between the lines that a note describes, so a value can occasionally be off by several times what they show, above all where many bands cross near an edge, as in a supercell."}, "notes": ["Each mass is that of one parabolic band with as many holes and the same conductivity or Seebeck coefficient.", "The values without an axis are for grains of all orientations side by side.", "While one sign of carrier conducts, the coefficient depends on how the relaxation time changes with energy, and not on its length. The second set of values has scattering in proportion to the density of states, which in doped crystals missed measurements by more, nearly always falling short, and sometimes had the wrong sign.", "Doping only moves the Fermi level in the static crystal's bands, which is crude at 10²¹ per cm³. Phonon drag and polarons are left out, and whether the crystal can be so doped or so heated isn't calculated.", "The remaining notes are on the crystal's structure and ground state.", "The gap in r²SCAN is typically 20 to 30% too narrow, by our tests.", "With spin–orbit coupling a gap in r²SCAN is usually too narrow, so it needn't be nearer the real one than the gap without."], "caution": "Some of these results are doubtful; see the notes after them.", "structure": {"cell": {"a": 7.059, "b": 9.96, "c": 7.012}, "sites": [["Ba", "4c", 0.0412, 0.25, 0.4917], ["Hf", "4a", 0, 0, 0], ["S", "4c", 0.4961, 0.25, 0.5591], ["S", "8d", 0.2144, 0.5308, 0.7147]], "relaxed_in": "r²SCAN", "starting_structure": "a calculated one from the Materials Project"}, "values": {"net_doping_per_cm3": [1e+18, 1e+19, 1e+20, 1e+21], "seebeck_coefficient_microvolt_per_K": {"300 K": [509, 325, 199, 99], "600 K": [714, 517, 329, 167], "900 K": [790, 591, 395, 212]}, "seebeck_coefficient_with_scattering_by_density_of_states_microvolt_per_K": {"300 K": [362, 173, 30, 21], "600 K": [534, 337, 152, 44], "900 K": [633, 436, 243, 94]}, "seebeck_coefficient_by_axis_microvolt_per_K": {"a": {"300 K": [481, 298, 180, 96], "600 K": [703, 506, 321, 171], "900 K": [791, 593, 398, 219]}, "b": {"300 K": [535, 350, 212, 102], "600 K": [720, 522, 332, 162], "900 K": [786, 588, 391, 204]}, "c": {"300 K": [519, 334, 205, 101], "600 K": [720, 523, 334, 170], "900 K": [792, 594, 398, 213]}}, "conductivity_over_relaxation_time_1e18_per_ohm_m_s": {"300 K": [0.034, 0.32, 2.5, 17], "600 K": [0.018, 0.18, 1.7, 14], "900 K": [0.014, 0.14, 1.4, 12]}, "conductivity_over_relaxation_time_by_axis_1e18_per_ohm_m_s": {"a": {"300 K": [0.041, 0.38, 2.6, 15], "600 K": [0.019, 0.18, 1.7, 14], "900 K": [0.014, 0.14, 1.4, 12]}, "b": {"300 K": [0.032, 0.31, 2.7, 20], "600 K": [0.02, 0.2, 1.9, 16], "900 K": [0.016, 0.15, 1.5, 14]}, "c": {"300 K": [0.028, 0.27, 2.1, 15], "600 K": [0.016, 0.16, 1.6, 13], "900 K": [0.013, 0.13, 1.3, 11]}}, "undoped_seebeck_coefficient_microvolt_per_K": {"900 K": -798}, "undoped_seebeck_coefficient_with_scattering_by_density_of_states_microvolt_per_K": {"900 K": -1007}, "undoped_seebeck_coefficient_by_axis_microvolt_per_K": {"a": {"900 K": -776}, "b": {"900 K": -836}, "c": {"900 K": -769}}, "undoped_conductivity_over_relaxation_time_1e18_per_ohm_m_s": {"900 K": 5.5e-05}, "undoped_conductivity_over_relaxation_time_by_axis_1e18_per_ohm_m_s": {"a": {"900 K": 5.1e-05}, "b": {"900 K": 6.7e-05}, "c": {"900 K": 4.6e-05}}, "undoped_carriers_of_each_sign_per_cm3": {"900 K": 700000000000000.0}, "fermi_level_below_the_valence_band_top_eV": {"300 K": [-0.07, -0.01, 0.06, 0.16], "600 K": [-0.26, -0.14, -0.02, 0.13], "900 K": [-0.48, -0.3, -0.12, 0.08]}, "conductivity_mass_in_electron_masses": {"300 K": [0.84, 0.89, 1.1, 1.7], "600 K": [1.5, 1.5, 1.6, 2.0], "900 K": [2.0, 2.0, 2.0, 2.3]}, "seebeck_mass_in_electron_masses": {"300 K": [1.1, 1.2, 2.0, 3.6], "600 K": [2.8, 2.8, 3.0, 3.6], "900 K": [3.3, 3.3, 3.3, 3.5]}, "highest_power_factor_over_relaxation_time_1e10_W_per_m_K2_s": {"300 K": 17, "600 K": 40, "900 K": 56}, "doping_at_that_power_factor_per_cm3": {"300 K": 7e+20, "600 K": 1e+21, "900 K": 1e+21}, "seebeck_coefficient_at_that_power_factor_microvolt_per_K": {"300 K": 119, "600 K": 167, "900 K": 212}, "gap_of_these_bands_eV": 1.95}, "ground_state": {"method": "r²SCAN", "program": "dft", "energy_above_hull_meV_per_atom": 0, "magnetic_order": "none"}, "notes_on_the_results": {"notes": ["The bands are r²SCAN's, corrected by a fit to HSE06's own levels at 35 k-points. Near the edges the fit misses a point that is left out of it by about 5 meV, on average.", "The bands have a gap of 1.95 eV, against a gap of 1.47 eV in r²SCAN with spin–orbit coupling.", "Within 0.3 eV of their top, the valence bands have maxima at Γ (one valley), at Γ (one valley, 0.05 eV lower) and at the zone-boundary point k = (0.5, 0, 0.5) (one valley, shared by 2 bands, 0.11 eV lower). Here k is in the reciprocal axes of the conventional cell. Valleys with a barrier of under 15 meV between them count as one. Where two bands cross, the interpolation can make the crossing look like a valley.", "The sums count the calculated bands' states within 1.2 eV of the band edges, with BoltzTraP2's limit on the Fermi function's argument (fd._FD_XMAX) set to 60. For the second set, our script finds the mean squared velocity at each energy in bins of 0.005 meV, on up to eight randomly shifted k-meshes.", "BoltzTraP2 interpolated the bands from 524 k-points that symmetry leaves distinct, and misses further points near the edges by about 1 meV. The crystal's lattice planes lie up to 10.0 Å apart, so each k-point near a band edge was put on a line of 12 across the zone, at right angles to those planes. As a check, the sums were repeated with lines of half as many, and with a Fourier series that is smoother from one line to the next, each time with other random shifts. That changes the given tables of Seebeck coefficients and conductivities by 2% or less, with a coefficient's size taken as at least 86 μV/K and at most 500.", "The undoped values hang on the gap, and the coefficient above all on the assumption that electrons and holes have the same relaxation time. At 900 K they hold only for a perfect crystal, since a real one's defects can outnumber so few carriers. At 300 and 600 K so few carriers cross the gap that they aren't given.", "The highest power factor is sought among the dopings of 10¹⁷ to 10²¹ per cm³ that give the coefficient the carriers' own sign, and leave the Fermi level within 0.5 eV of the gap. At 600 and 900 K it is still rising at one of those limits.", "The remaining notes are on the crystal's structure and ground state.", "Learned potentials relaxed some other structures of this formula and put them higher, and DFT didn't calculate them, so one may still be lower."]}, "run_times": {"this_property": ["r²SCAN+SOC single point with band energies, 7 runs (20 atoms, 24 k-points): from 18 s (bands at 5 k-points) to 60 s (bands at 46 k-points) on 16 vCPUs (AMD EPYC), summing to 4.8 min.", "Gaussian-process model of a hybrid's correction to the bands, 3 runs: 1 to 2 s each on 4 vCPUs (AMD EPYC), summing to 5 s.", "HSE06+SOC single point with band energies, 4 runs (20 atoms, 8 k-points, light settings): from 97 s (bands at 6 k-points) to 2.1 min (bands at 9 k-points) on 32 vCPUs (AMD EPYC), summing to 7.4 min.", "r²SCAN+SOC single point with band energies, 5 runs (20 atoms, 24 k-points, bands at 69 k-points): 70 s to 3.7 min each on 16 vCPUs (Intel Xeon), summing to 12 min.", "BoltzTraP2, band interpolation and Boltzmann transport, 3 runs (20 atoms, 16 bands): from 20 s to 20 s (both of those: 524 irreducible k-points) on 4 vCPUs, summing to 60 s.", "BoltzTraP2, band interpolation and search for valleys (20 atoms, 16 bands, 185 irreducible k-points): 4 s on 4 vCPUs (AMD EPYC).", "Together these used 8.4 vCPU-hours."]}}